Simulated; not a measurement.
{"formula": "In3AlSb4", "space_group": "P-43m", "property": "band gap's change with temperature", "method": {"name": "the non-adiabatic theory of Allen, Heine and Cardona, with r²SCAN's electrons and harmonic phonons from displaced atoms in a supercell, and a learned potential's thermal expansion", "program": "VASP 6.6.1, with our DFT code for the Born charges, the electronic permittivity and the expansion's effect on the gap; UPET 0.3.1 for the learned potentials; phonopy 4.13.0 to test the phonons; and our own scripts for the force constants, the longest polar waves, Fröhlich's estimate and the expansion", "known_error": "In our tests on tetrahedral group IV, III–V and II–VI semiconductors, 12 slopes near 300 K were typically 12% off measurement, mostly too gentle, and 15 zero-point shifts 40% off (most against the values in Miglio et al., arXiv:2011.12765), mostly too large in size, but other crystals may err far more: in LiH the method missed nearly all of the gap's measured fall from 0 to 300 K."}, "notes": ["Each shift, and each change of the cell, is from the static crystal, whose atoms are at rest. A band edge's shift is positive upward in energy. The edges' wave vectors are the ground state's, and a real or warm crystal may order its valleys otherwise. Excitons, spin–orbit coupling and the phonons' anharmonicity are left out.", "The thermal expansion is by the quasi-harmonic approximation to first order, in the learned potential PET-OMAD, on a structure that the potential relaxed and DFT didn't. Its strains are put on the cell that is given, and DFT gives their effect on the gap.", "Such potentials' expansions are typically 10 to 20% off measurement, and sometimes far more.", "The phonons were calculated in one supercell, of 64 atoms and with one wave vector for its electrons, and interpolated to a mesh of 14×14×14, with a correction for longer polar waves.", "With Sb, spin–orbit coupling can change an edge and its shift.", "The vibrations are calculated without rVV10, in the cell that was relaxed with it.", "Fröhlich's binding, αħω, is what the field of the polar phonons alone would give a carrier at its band edge, and is only for comparison. Its mass is the square of the mean of √m over directions and over the edge's bands, a polar phonon's energy from the edge.", "The gap at 300 K is the ground state's gap without spin–orbit coupling plus the shift, so it has that gap's error.", "The remaining notes are on the crystal's structure and ground state.", "Without spin–orbit coupling, a narrow gap in r²SCAN+rVV10 of a compound of Sb, Te, Hg or Tl can be too wide as well as too narrow.", "With spin–orbit coupling a gap in r²SCAN+rVV10 is usually too narrow, so it needn't be nearer the real one than the gap without."], "structure": {"cell": {"a": 6.427}, "sites": [["In", "3c", 0, 0.5, 0.5], ["Al", "1a", 0, 0, 0], ["Sb", "4e", 0.2415, 0.2415, 0.2415]], "relaxed_in": "r²SCAN+rVV10", "starting_structure": "an ordered model of a disordered alloy, made by putting other elements into a structure from the Materials Project or the Crystallography Open Database and relaxing it with the learned potential PET-OMat"}, "values": {"slope_at_300_K_meV_per_K": -0.33, "zero_point_shift_meV": -42, "shift_at_300_K_meV": -112, "change_from_0_to_300_K_meV": -70, "band_gap_at_300_K_in_r²SCAN+rVV10_eV": 0.48, "by_vibrations_at_a_fixed_lattice": {"slope_at_300_K_meV_per_K": -0.22, "zero_point_shift_meV": -21, "shift_at_300_K_meV": -73}, "by_thermal_expansion": {"slope_at_300_K_meV_per_K": -0.11, "zero_point_shift_meV": -21, "shift_at_300_K_meV": -39}, "valence_edge_at_a_fixed_lattice": {"at": "Γ", "slope_at_300_K_meV_per_K": 0.14, "zero_point_shift_meV": 14, "shift_at_300_K_meV": 47}, "conduction_edge_at_a_fixed_lattice": {"at": "Γ", "slope_at_300_K_meV_per_K": -0.08, "zero_point_shift_meV": -7, "shift_at_300_K_meV": -26}, "frohlich_coupling": {"hole": 0.14, "electron": 0.044}, "frohlich_binding_meV": {"hole": 3, "electron": 1}, "frohlich_mass_m_e": {"hole": 0.37, "electron": 0.039}, "mean_electronic_permittivity": 13.3, "mean_static_permittivity": 15.2, "mean_polar_phonon_meV": 24, "mean_phonon_meV": 17, "rms_displacement_along_one_axis_pm": {"Al": {"0 K": 5.6, "300 K": 11.4}, "In": {"0 K": 4.3, "300 K": 12.0}, "Sb": {"0 K": 4.0, "300 K": 11.0}}, "volume_change_in_a_learned_potential_percent": {"0 K": 0.31, "300 K": 0.58}}, "ground_state": {"method": "r²SCAN+rVV10", "program": "our DFT code", "energy_above_hull_meV_per_atom": 6, "band_gap_eV": 0.59, "band_gap_with_spin_orbit_eV": 0.38, "magnetic_order": "none"}, "notes_on_the_results": {"notes": ["A second learned potential, PET-MAD, gives its own expansion, likewise of a structure that it relaxed, which moves the gap by −18 meV at 0 K and −25 meV at 300 K, with a slope of −0.061 meV/K.", "Halving that mesh moves the shifts at 0 and 300 K by 3 and 2 meV, and the slope by 0.01 meV/K.", "In VASP's runs for the vibrations, the gap between the wave vectors of the ground state's edges is 0.60 eV before any shift.", "The remaining notes are on the crystal's structure and ground state.", "Another structure of this formula, one built by analogy with a form of In₃GaSb₄, in space group I-42m, lies 5 meV per atom below the crystal."]}, "run_times": {"this_property": ["Our DFT code, r²SCAN single point (8 atoms, 128 k-points): 18 s on 4 vCPUs (Intel Xeon).", "Our DFT code, r²SCAN DFPT permittivity and Born charges with their ground state (8 atoms, 128 k-points, 128-point k-mesh for the density and further k-points of its own for the field's response): 32 s on 16 vCPUs (AMD EPYC).", "The learned potential PET-OMAD, relaxation, and quasi-harmonic phonons in supercells (8-atom unit cell): 40 s on 4 vCPUs (Intel Xeon).", "Our DFT code, r²SCAN+rVV10 single point, 7 runs (8 atoms, 128 k-points): 7 to 9 s each on 4 vCPUs, summing to 55 s.", "Our DFT code, r²SCAN+rVV10 single point with band energies, 7 runs (8 atoms, 5×5×5 k-mesh, bands at 26 k-points): 9 to 19 s each on 4 vCPUs, summing to 97 s.", "The learned potential PET-MAD, relaxation, and quasi-harmonic phonons in supercells (8-atom unit cell): 65 s on 4 vCPUs (Intel Xeon)."]}}